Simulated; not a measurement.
{"formula": "Cd4Te2SeS", "space_group": "I-42m", "property": "point defect", "of": {"defect": "S vacancy"}, "method": {"name": "DD-RSH-CAM supercell at one k-point, with the atoms held where r²SCAN+rVV10 left them after a search in PBEsol, and corrected for its size", "program": "VASP 6.6.1, with our DFT code for the band gap and the permittivities, and pydefect 0.10.1 for the correction", "known_error": "Seven anion vacancies' levels were 0.2 eV from measured ones on average."}, "notes": ["Charges from +2 to 0 were calculated, in a supercell of 48 atoms whose images lie 11.7 Å apart. There, at one mean-value k-point, away from Γ, VASP relaxed seven defect structures with PBEsol, and then, with r²SCAN+rVV10, the best at each charge that the defect held. A relaxation stops, often at its first step in the second functional, once it is predicted to gain under 4 meV more in the first or 8 meV in the second, and that gain is counted. One that runs out of steps may have up to 50 meV left. The size correction (after Kumagai and Oba) uses a static permittivity of 10.2 to 10.3 by axis.", "The remaining notes are on the crystal's structure and ground state.", "Without spin–orbit coupling, a narrow gap in r²SCAN+rVV10 of a compound of Sb, Te, Hg or Tl can be too wide as well as too narrow.", "With spin–orbit coupling a gap in r²SCAN+rVV10 is usually too narrow, so it needn't be nearer the real one than the gap without."], "caution": "Some of these results are doubtful; see the notes after them.", "values": {"host_band_gap_eV": 1.76, "stable_charges": [2, 0], "further_charges_may_be_stable": true, "transition_levels": [{"charges": "+2/0", "above_valence_band_eV": 1.2, "below_conduction_band_eV": 0.56}]}, "structure": {"cell": {"a": 6.262, "c": 12.422}, "sites": [["Cd", "8i", 0.2426, 0.2426, 0.3871], ["Te", "4d", 0, 0.5, 0.25], ["Se", "2a", 0, 0, 0], ["S", "2b", 0, 0, 0.5]], "relaxed_in": "r²SCAN+rVV10", "starting_structure": "a calculated one from the Alexandria database"}, "ground_state": {"method": "r²SCAN+rVV10", "program": "our DFT code", "energy_above_hull_meV_per_atom": 26, "magnetic_order": "none"}, "notes_on_the_results": {"notes": ["VASP then ran DD-RSH-CAM on three of the defect's structures and on the perfect cell, with the atoms held. Those are the states that were stable in r²SCAN or might become so, and the hybrid hasn't tested any other charge. The valence-band top is the perfect cell's highest level, moved by r²SCAN's step from its k-point to the true top, and the gap of 1.8 eV is DD-RSH-CAM's by our DFT code. These values leave out spin–orbit coupling, which narrows the ground state's gap by 0.21 eV. DD-RSH-CAM's share of exact exchange falls from 100% at short range to 14% at long range, which is the inverse of the crystal's electronic permittivity, and is half way between at 0.4 Å.", "As the Fermi level rises through the gap, the defect's charge goes from +2 to 0. (+2/0) lies 1.20 eV above the valence-band top and 0.56 eV below the conduction-band bottom. It takes more than one electron at once (negative U), and there the charge +1 lies 0.46 eV higher. No negative state was found to be stable in the gap.", "Counting from the valence-band top, the study from r²SCAN+rVV10's energies, in HSE06's gap of 1.4 eV, has (+2/0) at 0.81 eV. That puts (+2/0) 0.57 eV below HSE06's conduction-band bottom.", "At a charge of +2, its 4 nearest Cd (at first 2.57 Å away) move about 0.85 Å outwards. At a charge of 0, its 4 nearest Cd (at first 2.57 Å away) move by up to 0.8 Å outwards and 0.7 Å inwards.", "No run was made at a negative charge, since the search stops where PBEsol shows no level of the defect's own for more electrons, so such a state isn't ruled out."]}, "run_times": {"this_property": ["Our DFT code, r²SCAN DFPT permittivity and Born charges with their ground state (8 atoms, 5×5×5 k-mesh, 9×9×9 k-mesh for the density and further k-points of its own for the field's response): 2.9 min on 4 vCPUs (Intel Xeon 6975P-C).", "Our DFT code, RPA@r²SCAN dielectric matrix at one q-point with its ground state (8 atoms, 4 k-points, 1,016 empty bands, 150 eV screening cutoff): 25 s on 16 vCPUs (AMD EPYC).", "Our DFT code, DD-RSH-CAM single point (8 atoms, 75 k-points): 67 s on 16 vCPUs (AMD EPYC).", "Our DFT code, DD-RSH-CAM's screened stand-in single point with band energies (8 atoms, 75 k-points, bands at 1 k-point): 74 s on 16 vCPUs (Intel Xeon).", "Our DFT code, r²SCAN single point, 2 runs (8 atoms): 8 s (36 k-points) and 11 s (147 k-points) on 4 vCPUs (Intel Xeon).", "Our DFT code, r²SCAN single point with band energies, 3 runs (8 atoms): from 9 s (5×5×5 k-mesh, bands at 3 k-points) to 32 s (5×5×5 k-mesh, bands at 61 k-points) on 4 vCPUs (Intel Xeon), summing to 52 s.", "Our DFT code, HSE06 single point with band energies (8 atoms, 75 k-points, bands at 1 k-point): 85 s on 16 vCPUs (Intel Xeon).", "Our DFT code, r²SCAN DFPT Γ-point phonons, permittivity and Born charges with their ground state (8 atoms, 5×5×5 k-mesh, 9×9×9 k-mesh for the density and further k-points of its own for the field's response): 3.0 min on 4 vCPUs (Intel Xeon 6975P-C).", "pydefect, finite-size charge corrections, 8 runs: 2 s each on 4 vCPUs (AMD EPYC), summing to 16 s.", "Its runs, timed or not, include those on the perfect crystal, and the semilocal search for the defect's structures."]}}